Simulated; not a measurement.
{"formula": "Sr5Ge2N6", "space_group": "C2/c", "property": "lattice thermal conductivity", "of": {"temperature_K": 600}, "method": {"name": "the phonons' Boltzmann equation with three-phonon, four-phonon and isotope scattering, and wave-like tunnelling between branches, on forces from r²SCAN", "program": "The DFT code, phono3py 4.13 and FourPhonon 1.3, with our own scripts for the force constants", "known_error": "In our tests near 300 K, some in PBEsol, crystals that were too anharmonic for this method or had imaginary modes came out at 0.3 to 4 times the measured value."}, "notes": ["The crystal is taken as perfectly ordered, and any mixing of its elements on one kind of site, as in a solid solution, would usually lower the conductivity, and greatly if their masses differ widely.", "An element's sites are numbered in the order in which the structure lists them.", "Wavevectors q are in the reciprocal axes of the conventional cell.", "The remaining notes are on the crystal's structure and ground state.", "The gap in r²SCAN is typically 20 to 30% too narrow, by our tests."], "caution": "Some of these results are doubtful; see the notes after them.", "structure": {"cell": {"a": 10.381, "b": 6.556, "c": 13.561, "beta": 100.17}, "sites": [["Sr", "4e", 0, 0.1215, 0.25], ["Sr", "8f", 0.0581, 0.2344, 0.9968], ["Sr", "8f", 0.1553, 0.4122, 0.7155], ["Ge", "8f", 0.223, 0.3746, 0.4239], ["N", "8f", 0.0564, 0.4613, 0.373], ["N", "8f", 0.1484, 0.0435, 0.6483], ["N", "8f", 0.2169, 0.0744, 0.4364]], "relaxed_in": "r²SCAN", "starting_structure": "a calculated one from the Materials Project"}, "values": {"conductivity_W_per_m_K": null}, "ground_state": {"method": "r²SCAN", "program": "dft", "energy_above_hull_meV_per_atom": 0, "magnetic_order": "none"}, "notes_on_the_results": {"notes": ["The conductivity isn't settled, since at 600 K the calculated widths of its phonons are on average 8.6% of their frequencies, and we trust this perturbation theory only up to 8%. The fitted force constants give no imaginary phonon.", "The solution itself came to 0.86 W/(m K), as a mean over directions. That and the figures below may be far off, and count as no values. In our tests, crystals that were too anharmonic mostly came out at 0.4 to 0.9 times their measured conductivities, but CuI at 4 times. The force constants were fitted to the forces in 70 randomly displaced supercells, with Born charges found by perturbation theory with r²SCAN.", "By direction, the solution came to 0.91 W/(m K) along a, 0.81 along b and 0.86 along c.", "The heat capacity is 2.24 MJ/(m³ K). In displacements as large as classical thermal motion's, the cubic forces are 23% of the harmonic ones. The strongest bonds set that figure, which says little of a loosely held atom. Over all the modes, most of which carry little heat, the phonons' widths are on average 8.6% of their frequencies. Four-phonon collisions make 24% of the scattering of those that carry the heat.", "Half of the heat is carried by phonons below 109 cm⁻¹, and nine tenths below 523, in a spectrum that reaches 755. Half is carried by free paths of over 0.79 nm, in modes that hold 6.2% of the heat capacity. Half is carried by phonons that are faster than 1.5 km/s, and half by those that live longer than 0.61 ps. These medians follow whichever modes still carry the heat, so more scattering can raise them.", "By frequency, in steps of 100 cm⁻¹ from zero, the shares of the heat are 47, 27, 5, 5, 4, 5 and 5%, with 3% above 700. By branch, counted from the lowest at each wavevector, the first 6 carry 9, 14, 4, 2, 5 and 2%, and the other 72 together 64%.", "These are the 8 modes with the largest shares of the heat on this mesh of 210 wavevectors, each with its number of equivalent wavevectors, its frequency, speed and lifetime, and their joint share: branch 2 at q = (0, 1/7, 0), ×2, 22 cm⁻¹, 2.9 km/s, 9.5 ps, 3.9%; branch 2 at q = (1/5, 0, 0), ×2, 18 cm⁻¹, 2.7 km/s, 8.4 ps, 2.5%; branch 1 at q = (0, 0, 1/3), ×2, 23 cm⁻¹, 2.6 km/s, 6.0 ps, 2.4%; branch 2 at q = (1/5, 1/7, 0), ×4, 27 cm⁻¹, 2.4 km/s, 4.3 ps, 2.0%; branch 2 at q = (0, 0, 1/3), ×2, 23 cm⁻¹, 2.6 km/s, 4.4 ps, 1.8%; branch 1 at q = (1/5, 0, 0), ×2, 17 cm⁻¹, 2.5 km/s, 6.3 ps, 1.6%; branch 5 at q = (1/5, 1/7, 0), ×4, 49 cm⁻¹, 3.8 km/s, 1.1 ps, 1.3%; branch 5 at q = (1/5, 0, −1/3), ×2, 54 cm⁻¹, 4.3 km/s, 1.3 ps, 1.3%. The modes nearest Γ also stand for the longer waves that the mesh misses, so their shares, and those of the lowest frequencies, depend on the mesh. The four-phonon rates are sampled at random, so the lifetime and share of a mode that is scattered mostly that way can be far off.", "It would be 19% higher without four-phonon scattering, the same with one isotope of each element, and the same by relaxation times, which treat every collision as resisting the flow. Tunnelling between modes gives 62% of it, or 0.54 W/(m K), which is left out of the shares of the heat above. Our own correction for the longest sound waves, which phono3py's mesh samples poorly, gives 3% of the conductivity. In grains of 100 nm, whose walls scatter every phonon, it is 0.85 W/(m K), or 99% as much. That includes 0.54 W/(m K) of tunnelling, which was calculated again with the walls' scattering added to the modes' widths. Of the heat in those grains, tunnelling aside, half is carried below 114 cm⁻¹ and nine tenths below 531, and the lowest three branches carry 24%. With tunnelling, the conductivity within such a grain is 0.90 W/(m K) along a, 0.80 along b and 0.85 along c. Tunnelling isn't calculated again for the mean values without four-phonon scattering and with one isotope of each element, but is held at 0.54 W/(m K).", "By the fitted force constants, the lowest optical mode at Γ is 42 cm⁻¹, moving the atoms mostly along a, with 92% of its kinetic energy on Sr (88% on Sr2); and the lowest mode of the waves that double the cell, at q = (0, 0, 1/2), is 31 cm⁻¹, with 82% of its kinetic energy on Sr (52% on Sr2 and 23% on Sr3) and 12% on Ge. Under 40 cm⁻¹ the fit can be off by tens of cm⁻¹, and can hide a weak instability. A mode can be low because its atoms are heavy, so these shares needn't show which atom is held most loosely.", "At 600 K its phonons are strongly damped. Heat then also shifts their frequencies, which is left out, and can change the value by a third or more.", "A separate calculation of its harmonic spectrum, by frozen waves, found no imaginary mode at its own wavevectors."]}, "run_times": {"this_property": ["Drawing of randomly displaced supercells: 2 s on 4 vCPUs (Intel Xeon).", "r²SCAN single point, 74 runs: from 15 s (78 atoms, 6 k-points) to 81 s (130 atoms, 8 k-points) on 16 vCPUs, summing to 41 min.", "r²SCAN DFPT permittivity and Born charges with their ground state (26 atoms, 32 k-points, further k-points of its own for the field's response): 73 s on 16 vCPUs (AMD EPYC).", "phono3py and FourPhonon, phonon Boltzmann transport with three-phonon scattering and randomly sampled four-phonon processes, after a fit of force constants to given forces (26 atoms, 210 three-phonon q-points): 8.6 min on 16 vCPUs (AMD EPYC).", "Together these used 14 vCPU-hours."]}}